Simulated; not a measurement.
{"formula": "ZnPbP14", "space_group": "Pnma", "property": "relaxed structure and formation energy", "method": {"name": "r²SCAN", "program": "our DFT code", "known_error": "On compounds other than oxides and halides in our tests, it missed measured formation enthalpies by 0.06 eV per atom and volumes by 1.6% on average. Its competing phases and elements may have used any of our builds. Put on one zero, their energies agreed within 0.13 meV per atom in nine of ten, but about one magnetic run in fifty ended in another state."}, "notes": ["The values with spin–orbit coupling rest on a further run, with no atom moved. All the others leave it out. In our tests on six compounds, our DFT code and VASP differed by 0.01 eV per atom on average in the coupling's effect on the formation energy.", "The hull is built from a list of measured and predicted phases of these elements, in the same method. Most of those were relaxed by a learned potential and then loosely by DFT, which in a few left the potential's cell as it was.", "Without spin–orbit coupling, which lowers free atoms of Tl, Pb, Bi and Po, the cohesive energy is too high.", "A label such as P1 counts that element's sites, in the structure's order.", "The formation energy is relative to hcp Zn, fcc Pb and black P (measured enthalpies usually start from red P or else from white P, which lies higher).", "The relaxed crystal is itself among the listed phases, one from the Materials Project."], "caution": "Some of these results are doubtful; see the notes after them.", "structure": {"cell": {"a": 12.962, "b": 9.836, "c": 10.756}, "sites": [["Zn", "4c", 0.1738, 0.25, -0.0058], ["Pb", "4c", 0.32, 0.25, 0.5869], ["P", "4c", 0.0277, 0.25, 0.8465], ["P", "4c", 0.0932, 0.25, 0.3944], ["P", "4c", 0.3168, 0.25, 0.8489], ["P", "4c", 0.4504, 0.25, 0.2229], ["P", "8d", 0.024, 0.5779, 0.8515], ["P", "8d", 0.0575, 0.0832, 0.7144], ["P", "8d", 0.0864, 0.5778, 0.4097], ["P", "8d", 0.143, 0.055, 0.1248], ["P", "8d", 0.185, 0.079, 0.3208]], "relaxed_in": "r²SCAN", "before_relaxation": {"source": "a calculated one from the Materials Project", "space_group": "Pnma", "cell": {"a": 12.946, "b": 9.9, "c": 10.662}, "sites": [["Zn", "4c", 0.1781, 0.25, 0.0037], ["Pb", "4c", 0.323, 0.25, 0.5913], ["P", "4c", 0.035, 0.25, 0.8461], ["P", "4c", 0.0803, 0.25, 0.402], ["P", "4c", 0.3253, 0.25, 0.8578], ["P", "4c", 0.4405, 0.25, 0.2211], ["P", "8d", 0.0309, 0.5776, 0.8505], ["P", "8d", 0.0676, 0.0843, 0.712], ["P", "8d", 0.074, 0.5802, 0.4179], ["P", "8d", 0.1375, 0.0532, 0.1327], ["P", "8d", 0.1746, 0.0784, 0.3328]]}}, "values": {"formation_energy_eV_per_atom": -0.11, "energy_above_hull_meV_per_atom": 0, "cohesive_energy_eV_per_atom": 3.34, "band_gap_eV": 1.46, "density_g_per_cm3": 3.42, "volume_Å3_per_atom": 21.43, "magnetic_order": "none", "formation_energy_with_spin_orbit_eV_per_atom": -0.1, "band_gap_with_spin_orbit_eV": 1.46, "dimensions_of_bonding": 3, "is_polar": false, "nearest_neighbours_Å": {"P–P": 2.19, "Zn–P": 2.41, "Pb–P": 2.79}, "neighbours": {"Zn": "4 P (2 at 2.41, 1 at 2.43 and 1 at 2.47 Å) [ZnP₄ tetrahedron, angles 100 to 120°]", "Pb": "4 P (1 at 2.79, 1 at 2.82 and 2 at 3.07 Å) [PbP₄, all to one side, with angles of 76, 79, 82 and 156°; 3 more P at 3.60 to 3.66 Å]", "P1, P3 and P8": "2 P at 2.19 to 2.21 Å, 1 Zn at 2.41 to 2.47 Å and 1 Pb at 2.79 to 3.07 Å", "P2, P4, P5 and P9": "3 P at 2.19 to 2.24 Å", "P6 and P7": "3 P at 2.21 to 2.29 Å"}, "lowest_mixture_of_other_formulas": [{"formula": "PbP7", "space_group": "P2_1/c", "share_of_atoms": 0.5, "formation_energy_eV_per_atom": -0.05, "structure_is_from": "the Materials Project"}, {"formula": "P", "space_group": "P2/c", "share_of_atoms": 0.312, "formation_energy_eV_per_atom": -0.02, "lies_below_the_elements_reference": true}, {"formula": "ZnP2", "space_group": "P4_32_12", "share_of_atoms": 0.188, "formation_energy_eV_per_atom": -0.331, "structure_is_from": "the Materials Project"}], "energy_above_that_mixture_meV_per_atom": -17}, "notes_on_the_results": {"notes": ["DFT reaches this structure both by itself and after a learned potential has taken the relaxation's first steps. No distortion of lower symmetry was looked for, except any that an order of spins or orbitals brings, so the crystal may be unstable against one.", "Through its 4 P, Zn shares corners with 4 Pb. Through its 4 P, Pb shares corners with 4 Zn.", "By learned potentials' estimate, a mixture with PbP₇ (structure by analogy, space group P1), which is large and not calculated here, lies about 4 meV per atom below the lowest calculated mixture of competing phases. The estimate rests on a structure that a learned potential relaxed, and DFT didn't.", "Learned potentials relaxed some other structures of this formula and put them higher, and DFT didn't calculate them, so one may still be lower.", "No moments survive from a start with parallel spins.", "Whether the band gap is direct is left open, since the calculated cell is nearly 3 copies of a smaller one, whose bands it folds together.", "Spin–orbit coupling narrows the gap in r²SCAN little, if at all. In our tests on such compounds of Pb, Bi or Po, that gap was typically 20 to 30% narrower than HSE06's, which may itself be too wide."]}, "run_times": {"relaxation_and_ground_state": ["The learned potential PET-MAD, first guess at the structure, which DFT may not use (64 atoms): 12 s on 4 vCPUs (Intel Xeon).", "Our DFT code, r²SCAN single point, 3 runs (64 atoms): from 15 s (8 k-points, spin-polarised) to 21 s (36 k-points) on 16 vCPUs, summing to 57 s.", "Our DFT code, r²SCAN single point (64 atoms, 4 k-points): 13 s on 4 vCPUs (AMD EPYC).", "Our DFT code, r²SCAN relaxation, 2 runs (64 atoms, 7 steps): 20 s (4 k-points) and 23 s (8 k-points) on 16 vCPUs.", "Our DFT code, r²SCAN single point with band energies, 2 runs (64 atoms, 8 k-points): 19 s (bands at 11 k-points) and 31 s (bands at 46 k-points) on 16 vCPUs (AMD EPYC).", "Our DFT code, r²SCAN+SOC single point with band energies (64 atoms, 4 k-points, bands at 12 k-points): 40 s on 16 vCPUs (AMD EPYC).", "Together these used 52 vCPU-minutes."]}}